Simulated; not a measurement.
{"formula": "SrZnPdF6", "space_group": "P312", "property": "phonon spectrum", "method": {"name": "harmonic phonons by finite displacements in r²SCAN", "program": "The DFT code for the forces and phonopy 4.13 for the interpolation, with our own scripts for the force constants and sums", "known_error": "In our tests of r²SCAN on magnetic insulators, mostly with a U, the highest optical frequency at Γ, without any longitudinal shift, was typically 1% from the measured one and at worst 35% (17 crystals), and the entropy, which lacks the spins' part, up to 22% too low (4)."}, "notes": ["The force constants are from frozen waves at 4 distinct wavevectors, on a superlattice that is at least 10 Å across.", "The LO–TO splitting is from Born charges and ε∞ found by perturbation theory with PBEsol+U, on the crystal as relaxed in PBEsol+U, with a U of 3.5 eV on Pd, so the longitudinal modes and the highest frequency are less sure than the rest.", "The optical frequencies at Γ are without the shift of the longitudinal modes.", "The sums over the modes are given whether or not the crystal survives to each temperature, and leave out anharmonicity, thermal expansion and the spins' part.", "An instability between the calculated wavevectors could be missed, as could a weak one to a uniform strain.", "The Debye temperature is that of a Debye spectrum with the same mean frequency, and can lie far from the usual one, which rests on the sound waves.", "The dispersion's lines are in the reciprocal axes of the conventional cell, and run from Γ up to the wave that doubles the primitive cell. A point with * is interpolated, which is least sure for the lowest branches, and can make a real mode imaginary. At ζ = 0 the longitudinal modes have their shift for that direction.", "The remaining notes are on the crystal's structure and ground state.", "r²SCAN can choose the wrong magnetic order, or give one to a crystal that really has none."], "caution": "The crystal's structure or ground state is in some doubt; see the notes after the results.", "values": {"has_imaginary_modes": false, "highest_frequency_cm-1": 447, "optical_frequencies_at_gamma_cm-1": [86, 109, 123, 123, 137, 137, 167, 167, 200, 203, 203, 207, 258, 258, 313, 313, 327, 332, 332, 349, 383, 383, 400, 436], "highest_longitudinal_frequency_at_gamma_cm-1": 447, "frequencies_at_zone_boundary_cm-1": {"L": [33, 55, 74, 89, 92, 111, 120, 128, 136, 156, 178, 185, 206, 221, 222, 257, 264, 318, 327, 328, 349, 354, 361, 365, 412, 418, 426], "M": [44, 57, 82, 89, 91, 109, 116, 136, 146, 170, 171, 184, 191, 210, 220, 255, 261, 310, 327, 342, 343, 347, 359, 379, 418, 429, 434], "A": [73, 73, 83, 95, 95, 116, 116, 116, 161, 178, 178, 181, 188, 205, 205, 256, 256, 313, 313, 331, 338, 338, 380, 380, 396, 441, 442]}, "dispersion_cm-1": {"(ζ, 0, 0)": {"ζ = 0": [0, 0, 0, 86, 109, 123, 123, 137, 151, 167, 177, 200, 203, 205, 207, 258, 258, 313, 320, 327, 332, 349, 383, 383, 400, 436, 443], "ζ = 1/4*": [29, 45, 80, 84, 95, 118, 124, 126, 133, 172, 180, 193, 194, 210, 216, 257, 259, 311, 326, 327, 338, 348, 375, 381, 409, 431, 440], "ζ = 1/2": [44, 57, 82, 89, 91, 109, 116, 136, 146, 170, 171, 184, 191, 210, 220, 255, 261, 310, 327, 342, 343, 347, 359, 379, 418, 429, 434]}, "(ζ, ζ, 0)": {"ζ = 0": [0, 0, 0, 86, 109, 123, 123, 137, 151, 167, 177, 200, 203, 205, 207, 258, 258, 313, 320, 327, 332, 349, 383, 383, 400, 436, 443], "ζ = 1/3*": [52, 61, 73, 77, 83, 104, 132, 137, 152, 171, 178, 191, 193, 201, 211, 245, 267, 318, 320, 338, 345, 352, 367, 372, 425, 427, 428], "ζ = 1/2": [44, 57, 82, 89, 91, 109, 116, 136, 146, 170, 171, 184, 191, 210, 220, 255, 261, 310, 327, 342, 343, 347, 359, 379, 418, 429, 434]}, "(0, 0, ζ)": {"ζ = 0": [0, 0, 0, 105, 120, 123, 123, 137, 137, 167, 167, 200, 203, 203, 210, 258, 258, 313, 313, 328, 332, 332, 383, 383, 400, 436, 447], "ζ = 1/4*": [43, 43, 58, 109, 112, 118, 124, 129, 135, 169, 175, 188, 203, 207, 207, 256, 257, 312, 314, 329, 332, 336, 381, 382, 398, 437, 446], "ζ = 1/2": [73, 73, 83, 95, 95, 116, 116, 116, 161, 178, 178, 181, 188, 205, 205, 256, 256, 313, 313, 331, 338, 338, 380, 380, 396, 441, 442]}}, "density_of_states": {"bin_width_cm-1": 25, "percent_of_modes": [0, 3, 7, 8, 8, 7, 5, 9, 8, 1, 7, 0, 6, 12, 5, 3, 5, 5]}, "mean_frequency_cm-1": 230, "mean_frequency_by_element_cm-1": {"Sr": 136, "Zn": 188, "Pd": 162, "F": 264}, "debye_temperature_of_the_mean_frequency_K": 441, "widest_gap_cm-1": 36, "branch_groups": [{"branches": 15, "range_cm-1": [0, 234], "kinetic_energy_percent": {"F": 48, "Sr": 19, "Zn": 16, "Pd": 16}}, {"branches": 2, "range_cm-1": [244, 274], "kinetic_energy_percent": {"F": 97}}, {"branches": 7, "range_cm-1": [310, 383], "kinetic_energy_percent": {"F": 86}}, {"branches": 3, "range_cm-1": [394, 447], "kinetic_energy_percent": {"F": 93}}], "zero_point_energy_meV_per_atom": 42.8, "vibrational_free_energy_meV_per_atom": {"50 K": 42, "100 K": 39, "200 K": 24, "298 K": -1, "600 K": -117, "1000 K": -330}, "vibrational_entropy_J_per_K_mol_atoms": {"50 K": 2.9, "100 K": 8.9, "200 K": 19.9, "298 K": 28.3, "600 K": 44.6, "1000 K": 57.1}, "isochoric_heat_capacity_J_per_K_mol_atoms": {"50 K": 5.5, "100 K": 12.1, "200 K": 19.4, "298 K": 22.1, "600 K": 24.2, "1000 K": 24.7}, "isochoric_specific_heat_at_298_K_J_per_g_K": 0.532, "mean_on_site_force_constant_N_per_m": {"Sr": 119, "Zn": 175, "Pd": 239, "F": 93}, "rms_displacement_along_one_axis_at_298_K_Å": {"Sr": 0.1, "Zn": 0.104, "Pd": 0.099, "F": 0.137}, "rms_displacement_along_one_axis_at_0_K_Å": {"Sr": 0.043, "Zn": 0.045, "Pd": 0.039, "F": 0.069}, "rms_displacement_by_axis_at_298_K_Å": {"Sr": {"c": 0.089, "perpendicular to c": 0.105}, "Zn": {"c": 0.12, "perpendicular to c": 0.096}, "Pd": {"c": 0.11, "perpendicular to c": 0.092}, "F": {"c": 0.149, "perpendicular to c": 0.131}}}, "structure": {"cell": {"a": 5.49, "c": 5.186}, "sites": [["Sr", "1a", 0, 0, 0], ["Zn", "1d", "1/3", "2/3", 0.5], ["Pd", "1f", "2/3", "1/3", 0.5], ["F", "6l", 0.0196, 0.3649, 0.7186]], "relaxed_in": "r²SCAN", "starting_structure": "a calculated one from the Alexandria database"}, "ground_state": {"method": "r²SCAN", "program": "dft", "energy_above_hull_meV_per_atom": 42, "magnetic_order": "ferromagnetic", "kind_of_order_is_decided_in_this_method": false}, "notes_on_the_results": {"notes": ["The zone's boundary is listed only where a wave doubles the cell. The softest mode there has 37% of its kinetic energy on Sr, 27% on F, 22% on Pd and 15% on Zn, and moves the atoms mostly perpendicular to c.", "The forces are those of its calculated ferromagnetic order at 0 K.", "The remaining notes are on the crystal's structure and ground state.", "The magnetic order is undecided, since the lowest states are too close to rank with confidence.", "The gap depends on the order: in r²SCAN and on the same k-points, another state, with opposed spins and no net moment, has a gap that is 0.07 eV wider.", "Without a U, the gap in r²SCAN of a compound with moments on an open d shell can be several times too narrow."]}, "run_times": {"this_property": ["r²SCAN single point (9 atoms, 192 k-points, spin-polarised): 27 s on 4 vCPUs (AMD EPYC).", "r²SCAN single point, 46 runs (spin-polarised): from 11 s (9 atoms, 192 k-points) to 32 s (18 atoms, 96 k-points) on 16 vCPUs (AMD EPYC), summing to 18 min.", "PBEsol+U single point, 2 runs (9 atoms, spin-polarised): 8 s (81 k-points) and 15 s (7×7×7 k-mesh) on 4 vCPUs (AMD EPYC).", "PBEsol+U relaxation (9 atoms, 81 k-points, spin-polarised, 5 steps): 14 s on 4 vCPUs (AMD EPYC).", "PBEsol+U single point with band energies, 3 runs (9 atoms, 7×7×7 k-mesh, spin-polarised): from 19 s (bands at 30 k-points) to 25 s (bands at 68 k-points) on 4 vCPUs (AMD EPYC), summing to 64 s.", "PBEsol+U DFPT permittivity and Born charges with their ground state (9 atoms, 81 k-points, further k-points of its own for the field's response, spin-polarised): 33 s on 4 vCPUs (AMD EPYC).", "phonopy, phonon spectrum and thermal properties from given force constants (9 atoms): 3 s on 4 vCPUs (AMD EPYC).", "phonopy, phonon density of states from given force constants (9 atoms): 2 s on 4 vCPUs (AMD EPYC).", "phonopy, phonon dispersion from given force constants (9 atoms): 2 s on 4 vCPUs (AMD EPYC).", "Together these used 4.9 vCPU-hours."]}}